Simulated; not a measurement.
{"formula": "Li2CuO2", "space_group": "Immm", "property": "relaxed structure and formation energy", "method": {"name": "r²SCAN", "program": "our DFT code", "known_error": "On oxides and halides in our tests, it missed measured formation enthalpies by 0.07 eV per atom and volumes by 1% on average. Its competing phases and elements may have used any of our builds. Put on one zero, their energies agreed within 0.13 meV per atom in nine of ten, but about one magnetic run in fifty ended in another state."}, "notes": ["A learned potential took the relaxation's first steps, and DFT finished it. No distortion of lower symmetry was looked for, except any that an order of spins or orbitals brings, so the crystal may be unstable against one.", "The hull is built from a list of measured and predicted phases of these elements, in the same method. Most of those were relaxed by a learned potential and then loosely by DFT, which in a few left the potential's cell as it was.", "In our tests the cohesive energies of 22 transition metals missed by 0.4 eV per atom on average, and a compound carries its elements' errors in proportion.", "The formation energy is relative to bcc Li, fcc Cu and O₂ molecules.", "r²SCAN binds monovalent Cu in oxides too weakly against divalent Cu and the metal, by about 0.1 eV for each Cu atom in our test against measurement. So it makes Cu₂O unstable against CuO and Cu, though the real one is stable.", "Its gap is called direct or indirect in the zone of the magnetic cell, which is twice as large as the crystal's primitive cell and folds its bands.", "r²SCAN can choose the wrong magnetic order, or give one to a crystal that really has none."], "caution": "Some of these results are doubtful; see the notes after them.", "structure": {"cell": {"a": 2.859, "b": 3.661, "c": 9.255}, "sites": [["Li", "4i", 0, 0, 0.289], ["Cu", "2a", 0, 0, 0], ["O", "4j", 0.5, 0, 0.1435]], "relaxed_in": "r²SCAN", "before_relaxation": {"source": "a measured one from the Crystallography Open Database", "space_group": "Immm", "cell": {"a": 2.86, "b": 3.654, "c": 9.377}, "sites": [["Li", "4i", 0, 0, 0.2869], ["Cu", "2a", 0, 0, 0], ["O", "4j", 0.5, 0, 0.1423]]}}, "values": {"formation_energy_eV_per_atom": -1.555, "energy_above_hull_meV_per_atom": 0, "cohesive_energy_eV_per_atom": 4.1, "band_gap_eV": 1.31, "gap_is_direct": false, "least_direct_gap_eV": 1.81, "density_g_per_cm3": 3.75, "volume_Å3_per_atom": 9.69, "magnetic_order": "antiferromagnetic", "kind_of_order_is_decided_in_this_method": true, "net_moment_μB_per_formula_unit": 0.0, "dimensions_of_bonding": 3, "is_polar": false, "nearest_neighbours_Å": {"Li–O": 1.93, "Cu–O": 1.95}, "neighbours": {"Li": "4 O (2 at 1.93 and 2 at 1.96 Å) [LiO₄, with angles of 93, 103 and 142°]", "Cu": "4 O at 1.95 Å [CuO₄ square, angles 86 to 94°]", "O": "4 Li (2 at 1.93 and 2 at 1.96 Å) and 2 Cu at 1.95 Å"}, "shortest_distances_of_other_pairs_Å": {"Li–Li": 2.43, "Li–Cu": 2.67, "Cu–Cu": 2.86}, "lowest_mixture_of_other_formulas": [{"formula": "Li3CuO3", "space_group": "P4_2/mnm", "share_of_atoms": 0.7, "formation_energy_eV_per_atom": -1.626, "structure_is_from": "the Materials Project"}, {"formula": "LiCuO", "space_group": "I4/mmm", "share_of_atoms": 0.3, "formation_energy_eV_per_atom": -1.303, "structure_is_from": "the Materials Project"}], "energy_above_that_mixture_meV_per_atom": -26}, "measured": ["Measured at an unlisted temperature: a = 2.860 Å, b = 3.654 Å and c = 9.377 Å (Sapiña et al., Solid State Communications, 1990; COD 1006072). The relaxed volume is 1.1% smaller. In the measured cell, the relaxed fractional coordinates put every atom within 0.02 Å of its measured place.", "The measured enthalpy of formation is −1.613 ± 0.017 eV per atom, at 298 K, from enthalpies of formation from oxides, taken here to be of the form with space group Immm (Lepple, thesis, 2015).", "The measured magnetic order is antiferromagnetic, in ferromagnetic layers that alternate along the 9.4 Å axis, by neutron diffraction, on a powder, at low temperature (quoted by Zoghlin et al., arXiv:2303.15639, 2023).", "The measured ordered moment of its Cu atoms is 0.96 μB, with the whole moment ascribed to copper, at 1.5 K, by neutron diffraction, on a powder (quoted by Chung et al., arXiv:cond-mat/0308209, 2003).", "The measured ordered moment of its O atoms is 0.11 μB, at 2 K, by neutron diffraction, on a single crystal (Chung et al., arXiv:cond-mat/0308209, 2003).", "The measured Néel temperature is 9 K, by susceptibility and heat capacity, on a single crystal (Chung et al., arXiv:cond-mat/0308209, 2003).", "The measured top of the magnon band is about 40 meV, at 5 K, by inelastic neutron scattering, on a single crystal (Zoghlin et al., arXiv:2303.15639, 2023).", "A measured enthalpy of formation is usually for about 298 K, and from the elements in their standard states. It includes zero-point motion and the heat that the compound and its elements take up from 0 K, which a calculated formation energy leaves out.", "A real order can be non-collinear, or repeat over a longer distance than any of the few arrangements that are calculated.", "An ordered moment that is measured by neutrons includes the orbital part, and in an antiferromagnet is lowered by zero-point fluctuations of the spins, while a calculated one is the spin within a sphere.", "Measured: density 3.68 g/cm³ (single crystal, X-ray diffraction).", "Measured: formation enthalpy -780.6 kJ/mol (powder, 298 K, HCl solution calorimetry at room temperature).", "Measured: formation enthalpy -778.2 kJ/mol (powder, 298 K, oxide melt drop solution calorimetry).", "Measured: saturation moment per atom 0.198 μB (single crystal, in a saturating field, 1.45 K, pulsed-field magnetization to 60 T).", "Measured: volume 9.80 Å³/atom (diffraction).", "Measured: volume 9.62 Å³/atom (diffraction)."], "notes_on_the_results": {"notes": ["Through its 4 O, Li shares edges with 4 Li and 1 Cu, and corners with 4 Li (Li–O–Li 93 to 142°) and 6 Cu. Through its 4 O, Cu shares edges with 2 Li and 2 Cu, and corners with 12 Li.", "An estimate puts this formula's other structure higher. It rests on a stored DFT result in VASP's r²SCAN+rVV10, shifted by a fit to the scale of our DFT code's r²SCAN. Only the shift depends on a structure that a learned potential relaxed. The nearest is in space group C2/m, and is estimated to lie about 40 meV per atom higher.", "The relaxed crystal is itself among the listed phases, one from the Materials Project, and the Materials Project or the COD lists a sample in its space group.", "Without a U, the gap in r²SCAN of a compound with moments on an open d shell can be several times too narrow."]}, "run_times": {"relaxation_and_ground_state": ["Our DFT code, r²SCAN single point, 15 runs: from 5 s (5 atoms, 200 k-points, spin-polarised) to 11 s (10 atoms, 400 k-points, spin-polarised) on 4 vCPUs (AMD EPYC), summing to 2.0 min.", "Our DFT code, r²SCAN single point, 6 runs (20 atoms, spin-polarised): from 6 s (120 k-points, light settings) to 11 s (200 k-points) on 16 vCPUs (AMD EPYC), summing to 51 s.", "Our DFT code, r²SCAN relaxation (5 atoms, 384 k-points, spin-polarised, 6 steps): 11 s on 4 vCPUs (AMD EPYC).", "Our DFT code, r²SCAN relaxation (20 atoms, 54 k-points, spin-polarised, 5 steps): 7 s on 16 vCPUs (AMD EPYC).", "Our DFT code, r²SCAN single point with band energies (10 atoms, 400 k-points, bands at 140 k-points, spin-polarised): 8 s on 16 vCPUs (AMD EPYC).", "Our DFT code, r²SCAN single point with band energies, 2 runs (10 atoms, 400 k-points, spin-polarised): 14 s (bands at 10 k-points) and 15 s (bands at 35 k-points) on 4 vCPUs (AMD EPYC).", "Together these used 28 vCPU-minutes."]}}